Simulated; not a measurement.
{"material": "amorphous La₀.₉Hf₀.₁O₀.₉₄N₀.₄ on Ge", "family": "amorphous insulators on silicon, germanium and other cubic channels", "design": {"channel": "Ge", "host": "La", "guest": "Hf", "share": 0.1, "nitrogen": 0.3}, "what": "one periodic stack of amorphous La₀.₉Hf₀.₁O₀.₉₄N₀.₄ and Ge(001), with two interfaces", "formula": "Hf5La44Ge88N24O56", "method": "A stack is periodic, with two abrupt interfaces on Ge(001), and has no native oxide, interlayer, hydrogen or fixed charge. The insulator has just enough extra anions to take the electrons of the faces' cut bonds. The insulator was melted and quenched between the faces by the learned potential PET-MAD, with every mass set to 25 u, under restraints that keep the channel whole, its back bonds free of anions, the anions apart and the film unpolarised. Then r²SCAN relaxed it for up to about eight steps at one k-point, with the channel's inner planes held, and lined up the two sides by the potentials at their atoms. The insulator's edges are medians over 6 cells of the glass alone, which PET-MAD quenched and r²SCAN relaxed. They are from PBE0 with 1/ε∞ of exact exchange, in one snapshot of PET-MAD's zero-point and 300 K vibrations. The channel's edges are HSE06's at r²SCAN's lattice, with the valence edge raised as spin–orbit coupling raises r²SCAN's. The code is our DFT code, but for the channel's lattice and spin–orbit shift and the glass's ε∞, which are VASP's.", "check_against_measurements": {"summary": "This method failed its check, against internal photoemission from one group on 12 channels and photoemission from seven groups on silicon. Between channels, a change in the insulator's conduction edge over the channel's valence edge was 0.68 eV off (root mean square), where 0.5 was allowed and predicting no change gives 0.70. A change of insulator was 0.69 eV off for electrons, against 0.64, and 0.87 for holes, against 0.92. Without silica, both were about twice as far off as predicting no change. Against internal photoemission, the conduction edges of insulators other than silica lay 0.5 eV too low on silicon, on average, and 0.5 eV too high on germanium. Barriers for holes were 0.7 eV too high on average, and Al₂O₃'s and HfO₂'s on silicon 0.9 to 2.3 eV too high. Nine of the alloy channels weren't compared, SiGe among them. The channel's gap, which the barrier for electrons subtracts, is unchecked, as are the density, the permittivity and the bonds.", "properties": {}}, "caveats": ["The potential feels no long-range field, and it sets where the ions near the interface end up, and so the interface's dipole. Melting eight pairs again in r²SCAN moved their mean barriers by up to 0.7 eV, and the standard errors leave that out.", "A stack has a gap if r²SCAN gives it over 0.3 eV at its one k-point. The others are averaged in, and the mean is unsound if they are the majority.", "By our own rule, a cell is partly crystallised if its cations' strongest Bragg peak is over half a perfect crystal's. Glassy ones have 0.15 to 0.4 of it, and some lie between.", "The hybrid's gaps of these glasses can miss those of real films by about 2 eV either way. Silica's is 9.9 eV against a measured 8.9 (Afanas'ev and Stesmans, 2000)."], "against_photoemission": "This very pair wasn't compared. In the check's Hf₂La₂O₇ on Ge, the insulator's conduction edge over the channel's valence edge is 0.71 eV above one group's measured value, and the barrier for holes is 0.65 eV below what follows from that group's gap of the insulator. Nitrogen moves the valence edge, and this design may miss by another amount.", "this_stack": {"electron_barrier_ev": 1.583, "hole_barrier_ev": 0.881, "r2scan_gap_at_one_k_point_ev": 0.387}, "mean_of_all_stacks": {"electron_barrier_ev": null, "hole_barrier_ev": null, "percent_with_a_gap": 40.0}, "partly_crystallised": false, "strongest_bragg_peak_of_the_cations": 0.424, "mean_atom_of_the_channel_faces": {"bonds_to_insulator_anions": 1.812, "bonds_to_insulator_cations": 0.0, "bonds_along_the_face": 0.125, "share_with_under_four_bonds": 0.062}, "largest_force_left_ev_angstrom": 0.519, "quench_ps": 13.8, "structure_from_learned_potential": {"lattice_angstrom": [[11.361, 0.0, 0.0], [0.0, 11.361, 0.0], [0.0, 0.0, 34.544]], "sites_fractional": [["Ge", 0.9676, 0.9375, 0.4186], ["Ge", 0.2742, 0.2839, 0.411], ["Ge", 0.9942, 0.5044, 0.4111], ["Ge", 0.2792, 0.7731, 0.4164], ["Ge", 0.4888, 0.9909, 0.4058], ["Ge", 0.7671, 0.2963, 0.4118], ["Ge", 0.4789, 0.4879, 0.4159], ["Ge", 0.7875, 0.7984, 0.4165], ["Ge", 0.1304, 0.3872, 0.3701], ["Ge", 0.377, 0.1384, 0.3696], ["Ge", 0.1244, 0.8683, 0.3735], ["Ge", 0.3783, 0.629, 0.3723], ["Ge", 0.6213, 0.3891, 0.3694], ["Ge", 0.8777, 0.1224, 0.3793], ["Ge", 0.6334, 0.8744, 0.3696], ["Ge", 0.8702, 0.6347, 0.371], ["Ge", 0.0015, 0.2486, 0.3328], ["Ge", 0.2483, 0.0022, 0.3313], ["Ge", 0.001, 0.7502, 0.3294], ["Ge", 0.2546, 0.5079, 0.3292], ["Ge", 0.5053, 0.2555, 0.3287], ["Ge", 0.7559, 0.0069, 0.3309], ["Ge", 0.504, 0.7492, 0.3297], ["Ge", 0.7503, 0.5072, 0.3286], ["Ge", 0.125, 0.125, 0.2878], ["Ge", 0.375, 0.375, 0.2878], ["Ge", 0.125, 0.625, 0.2878], ["Ge", 0.375, 0.875, 0.2878], ["Ge", 0.625, 0.125, 0.2878], ["Ge", 0.875, 0.375, 0.2878], ["Ge", 0.625, 0.625, 0.2878], ["Ge", 0.875, 0.875, 0.2878], ["Ge", 0.0, 0.0, 0.2467], ["Ge", 0.25, 0.25, 0.2467], ["Ge", 0.0, 0.5, 0.2467], ["Ge", 0.25, 0.75, 0.2467], ["Ge", 0.5, 0.0, 0.2467], ["Ge", 0.75, 0.25, 0.2467], ["Ge", 0.5, 0.5, 0.2467], ["Ge", 0.75, 0.75, 0.2467], ["Ge", 0.125, 0.375, 0.2055], ["Ge", 0.375, 0.125, 0.2055], ["Ge", 0.125, 0.875, 0.2055], ["Ge", 0.375, 0.625, 0.2055], ["Ge", 0.625, 0.375, 0.2055], ["Ge", 0.875, 0.125, 0.2055], ["Ge", 0.625, 0.875, 0.2055], ["Ge", 0.875, 0.625, 0.2055], ["Ge", 0.0, 0.25, 0.1644], ["Ge", 0.25, 0.0, 0.1644], ["Ge", 0.0, 0.75, 0.1644], ["Ge", 0.25, 0.5, 0.1644], ["Ge", 0.5, 0.25, 0.1644], ["Ge", 0.75, 0.0, 0.1644], ["Ge", 0.5, 0.75, 0.1644], ["Ge", 0.75, 0.5, 0.1644], ["Ge", 0.125, 0.125, 0.1233], ["Ge", 0.375, 0.375, 0.1233], ["Ge", 0.125, 0.625, 0.1233], ["Ge", 0.375, 0.875, 0.1233], ["Ge", 0.625, 0.125, 0.1233], ["Ge", 0.875, 0.375, 0.1233], ["Ge", 0.625, 0.625, 0.1233], ["Ge", 0.875, 0.875, 0.1233], ["Ge", 0.0044, 0.9949, 0.0805], ["Ge", 0.2571, 0.244, 0.0819], ["Ge", 0.9989, 0.5011, 0.0818], ["Ge", 0.251, 0.7481, 0.0825], ["Ge", 0.509, 0.9919, 0.0819], ["Ge", 0.7566, 0.246, 0.0813], ["Ge", 0.5073, 0.4944, 0.0805], ["Ge", 0.7553, 0.7434, 0.0788], ["Ge", 0.1278, 0.372, 0.0443], ["Ge", 0.3845, 0.1163, 0.0418], ["Ge", 0.1402, 0.8782, 0.039], ["Ge", 0.3791, 0.6254, 0.0422], ["Ge", 0.6452, 0.3777, 0.0386], ["Ge", 0.8864, 0.1248, 0.039], ["Ge", 0.6289, 0.8669, 0.0369], ["Ge", 0.8782, 0.6148, 0.0352], ["Ge", 0.011, 0.2617, 0.9981], ["Ge", 0.2826, 0.9878, 0.9955], ["Ge", 0.0266, 0.7349, 0.9985], ["Ge", 0.2359, 0.5107, 0.0038], ["Ge", 0.5294, 0.2295, 0.0037], ["Ge", 0.7418, 0.0142, 0.9977], ["Ge", 0.4731, 0.7641, 0.9975], ["Ge", 0.7918, 0.4595, 0.9894], ["N", 0.409, 0.5835, 0.8751], ["O", 0.4186, 0.9133, 0.8212], ["Hf", 0.8107, 0.424, 0.7478], ["O", 0.0131, 0.0487, 0.8862], ["La", 0.4138, 0.048, 0.5662], ["La", 0.8942, 0.1685, 0.9254], ["N", 0.1301, 0.3928, 0.8882], ["O", 0.2995, 0.7982, 0.7514], ["N", 0.3861, 0.493, 0.5418], ["O", 0.4354, 0.8654, 0.5236], ["La", 0.5234, 0.7975, 0.4688], ["La", 0.1127, 0.5925, 0.9121], ["N", 0.2682, 0.3209, 0.7113], ["La", 0.139, 0.4626, 0.7477], ["La", 0.5013, 0.4757, 0.9304], ["O", 0.5927, 0.8729, 0.8989], ["La", 0.3275, 0.1038, 0.8339], ["La", 0.9082, 0.4803, 0.5765], ["O", 0.3221, 0.9913, 0.8971], ["La", 0.1839, 0.1535, 0.7465], ["La", 0.3188, 0.6887, 0.5377], ["La", 0.5906, 0.1734, 0.4898], ["La", 0.767, 0.5399, 0.4638], ["N", 0.2586, 0.7225, 0.4672], ["N", 0.7221, 0.5165, 0.9467], ["La", 0.906, 0.6393, 0.8196], ["O", 0.3827, 0.1343, 0.7667], ["N", 0.8949, 0.387, 0.4281], ["O", 0.5457, 0.496, 0.7229], ["La", 0.283, 0.3608, 0.5019], ["La", 0.3216, 0.3635, 0.6481], ["O", 0.1324, 0.6173, 0.9837], ["O", 0.5995, 0.7327, 0.7914], ["La", 0.7777, 0.7813, 0.9126], ["N", 0.172, 0.9985, 0.8015], ["O", 0.5843, 0.9863, 0.5985], ["O", 0.0842, 0.3248, 0.5264], ["Hf", 0.2562, 0.019, 0.6498], ["La", 0.4489, 0.9543, 0.7457], ["O", 0.3315, 0.5121, 0.7739], ["N", 0.9979, 0.5923, 0.4548], ["La", 0.2471, 0.8034, 0.8173], ["N", 0.6544, 0.9709, 0.762], ["La", 0.7461, 0.1191, 0.5946], ["O", 0.6279, 0.1182, 0.9809], ["O", 0.8372, 0.6041, 0.7563], ["O", 0.9023, 0.285, 0.5928], ["O", 0.6201, 0.4118, 0.8784], ["O", 0.5051, 0.6725, 0.9567], ["O", 0.929, 0.585, 0.8884], ["O", 0.7917, 0.1128, 0.5105], ["O", 0.3356, 0.2459, 0.8905], ["O", 0.1529, 0.6327, 0.7079], ["O", 0.5902, 0.2143, 0.5577], ["La", 0.4112, 0.7812, 0.9052], ["La", 0.8426, 0.9252, 0.5102], ["La", 0.2897, 0.4251, 0.8383], ["O", 0.9983, 0.7802, 0.9499], ["La", 0.5661, 0.4161, 0.5681], ["O", 0.5809, 0.7394, 0.6914], ["La", 0.9909, 0.3243, 0.8275], ["O", 0.8959, 0.9053, 0.7243], ["Hf", 0.2129, 0.3014, 0.9271], ["O", 0.0356, 0.7816, 0.6362], ["O", 0.1907, 0.7733, 0.8871], ["O", 0.1879, 0.2748, 0.8032], ["N", 0.0227, 0.9113, 0.4694], ["O", 0.0755, 0.5102, 0.812], ["La", 0.1073, 0.2131, 0.582], ["O", 0.3768, 0.1673, 0.5085], ["N", 0.2947, 0.8902, 0.6095], ["La", 0.6402, 0.5228, 0.6633], ["N", 0.8235, 0.1267, 0.6651], ["N", 0.8028, 0.4351, 0.688], ["O", 0.4697, 0.2731, 0.9585], ["N", 0.8934, 0.3448, 0.9733], ["Hf", 0.782, 0.4772, 0.8931], ["La", 0.4945, 0.8535, 0.6403], ["La", 0.5609, 0.5623, 0.8277], ["O", 0.274, 0.4491, 0.9572], ["La", 0.0934, 0.82, 0.7324], ["O", 0.8269, 0.4433, 0.5195], ["N", 0.7007, 0.3099, 0.4595], ["O", 0.082, 0.0558, 0.6231], ["La", 0.3945, 0.6352, 0.7217], ["N", 0.9638, 0.33, 0.7444], ["O", 0.8812, 0.9594, 0.5755], ["La", 0.7868, 0.1092, 0.7406], ["O", 0.353, 0.5863, 0.6566], ["N", 0.3812, 0.8749, 0.9737], ["O", 0.1118, 0.4226, 0.6265], ["O", 0.7134, 0.6279, 0.8674], ["O", 0.7262, 0.5209, 0.5965], ["N", 0.1085, 0.7091, 0.5377], ["La", 0.7217, 0.7746, 0.7393], ["N", 0.7436, 0.7717, 0.4671], ["La", 0.9125, 0.2782, 0.4904], ["La", 0.1607, 0.6273, 0.6423], ["La", 0.1387, 0.9437, 0.9229], ["O", 0.1387, 0.9973, 0.6969], ["O", 0.0422, 0.78, 0.7961], ["O", 0.5555, 0.5782, 0.4504], ["La", 0.4897, 0.0872, 0.9193], ["O", 0.5648, 0.1068, 0.8589], ["O", 0.5714, 0.007, 0.4506], ["O", 0.8305, 0.8448, 0.8528], ["O", 0.1954, 0.2113, 0.4498], ["La", 0.6737, 0.2632, 0.8303], ["N", 0.3773, 0.3809, 0.4379], ["O", 0.862, 0.141, 0.8075], ["La", 0.9348, 0.3045, 0.668], ["O", 0.8095, 0.4372, 0.8144], ["N", 0.0877, 0.1943, 0.9561], ["O", 0.5192, 0.3876, 0.6308], ["La", 0.6242, 0.913, 0.8298], ["O", 0.4851, 0.3548, 0.8144], ["O", 0.8417, 0.3069, 0.881], ["N", 0.4075, 0.9844, 0.6794], ["O", 0.8007, 0.9802, 0.9514], ["O", 0.6857, 0.2902, 0.7593], ["N", 0.3724, 0.9015, 0.4288], ["Hf", 0.0835, 0.728, 0.4799], ["La", 0.0919, 0.8871, 0.5777], ["La", 0.9731, 0.9763, 0.8242], ["O", 0.1776, 0.0473, 0.5414], ["La", 0.4615, 0.33, 0.7493], ["O", 0.2968, 0.1682, 0.6163], ["La", 0.2367, 0.031, 0.4784], ["La", 0.9384, 0.9596, 0.6595]]}, "structure_after_r2scan": {"lattice_angstrom": [[11.361, 0.0, 0.0], [0.0, 11.361, 0.0], [0.0, 0.0, 34.544]], "sites_fractional": [["Ge", 0.9611, 0.935, 0.4183], ["Ge", 0.2718, 0.2793, 0.4088], ["Ge", 0.9913, 0.4988, 0.413], ["Ge", 0.2704, 0.7702, 0.4165], ["Ge", 0.4821, 0.9836, 0.4058], ["Ge", 0.7657, 0.2919, 0.4134], ["Ge", 0.4744, 0.4837, 0.4137], ["Ge", 0.7817, 0.7987, 0.4165], ["Ge", 0.1267, 0.3847, 0.3691], ["Ge", 0.3762, 0.134, 0.3684], ["Ge", 0.1198, 0.8687, 0.3724], ["Ge", 0.3721, 0.6278, 0.3712], ["Ge", 0.6208, 0.3845, 0.3687], ["Ge", 0.8757, 0.1206, 0.3784], ["Ge", 0.6302, 0.8736, 0.3685], ["Ge", 0.8686, 0.6341, 0.3709], ["Ge", 0.9984, 0.247, 0.3324], ["Ge", 0.2469, 0.9996, 0.3309], ["Ge", 0.9992, 0.7484, 0.3289], ["Ge", 0.2515, 0.505, 0.3283], ["Ge", 0.5037, 0.253, 0.3279], ["Ge", 0.7545, 0.0054, 0.3302], ["Ge", 0.5014, 0.7475, 0.3296], ["Ge", 0.7502, 0.5055, 0.3289], ["Ge", 0.125, 0.125, 0.2878], ["Ge", 0.375, 0.375, 0.2878], ["Ge", 0.125, 0.625, 0.2878], ["Ge", 0.375, 0.875, 0.2878], ["Ge", 0.625, 0.125, 0.2878], ["Ge", 0.875, 0.375, 0.2878], ["Ge", 0.625, 0.625, 0.2878], ["Ge", 0.875, 0.875, 0.2878], ["Ge", 0.0, 0.0, 0.2467], ["Ge", 0.25, 0.25, 0.2467], ["Ge", 0.0, 0.5, 0.2467], ["Ge", 0.25, 0.75, 0.2467], ["Ge", 0.5, 0.0, 0.2467], ["Ge", 0.75, 0.25, 0.2467], ["Ge", 0.5, 0.5, 0.2467], ["Ge", 0.75, 0.75, 0.2467], ["Ge", 0.125, 0.375, 0.2055], ["Ge", 0.375, 0.125, 0.2055], ["Ge", 0.125, 0.875, 0.2055], ["Ge", 0.375, 0.625, 0.2055], ["Ge", 0.625, 0.375, 0.2055], ["Ge", 0.875, 0.125, 0.2055], ["Ge", 0.625, 0.875, 0.2055], ["Ge", 0.875, 0.625, 0.2055], ["Ge", 0.0, 0.25, 0.1644], ["Ge", 0.25, 0.0, 0.1644], ["Ge", 0.0, 0.75, 0.1644], ["Ge", 0.25, 0.5, 0.1644], ["Ge", 0.5, 0.25, 0.1644], ["Ge", 0.75, 0.0, 0.1644], ["Ge", 0.5, 0.75, 0.1644], ["Ge", 0.75, 0.5, 0.1644], ["Ge", 0.125, 0.125, 0.1233], ["Ge", 0.375, 0.375, 0.1233], ["Ge", 0.125, 0.625, 0.1233], ["Ge", 0.375, 0.875, 0.1233], ["Ge", 0.625, 0.125, 0.1233], ["Ge", 0.875, 0.375, 0.1233], ["Ge", 0.625, 0.625, 0.1233], ["Ge", 0.875, 0.875, 0.1233], ["Ge", 0.9982, 0.9987, 0.0821], ["Ge", 0.2527, 0.2487, 0.0832], ["Ge", 0.9975, 0.5028, 0.0829], ["Ge", 0.2516, 0.7482, 0.082], ["Ge", 0.5061, 0.9946, 0.0821], ["Ge", 0.7538, 0.2475, 0.0827], ["Ge", 0.504, 0.4976, 0.0809], ["Ge", 0.7516, 0.7464, 0.0792], ["Ge", 0.1255, 0.3755, 0.045], ["Ge", 0.3836, 0.129, 0.0429], ["Ge", 0.1188, 0.871, 0.0406], ["Ge", 0.3799, 0.6276, 0.04], ["Ge", 0.6415, 0.3788, 0.0405], ["Ge", 0.8832, 0.1298, 0.0407], ["Ge", 0.6276, 0.8744, 0.0366], ["Ge", 0.8707, 0.6112, 0.0369], ["Ge", 0.0094, 0.2607, 0.0007], ["Ge", 0.2846, 0.9696, 0.011], ["Ge", 0.0138, 0.7258, 0.9979], ["Ge", 0.2289, 0.5161, 0.0045], ["Ge", 0.5274, 0.236, 0.0032], ["Ge", 0.7388, 0.0266, 0.9985], ["Ge", 0.4749, 0.7725, 0.9966], ["Ge", 0.7884, 0.4537, 0.9918], ["N", 0.3853, 0.5918, 0.879], ["O", 0.403, 0.8658, 0.8342], ["Hf", 0.8039, 0.4319, 0.7518], ["O", 0.0207, 0.0604, 0.886], ["La", 0.3975, 0.0759, 0.5692], ["La", 0.8965, 0.1762, 0.9255], ["N", 0.1146, 0.3876, 0.8956], ["O", 0.2906, 0.8034, 0.7534], ["N", 0.3808, 0.4957, 0.5386], ["O", 0.4331, 0.8409, 0.5252], ["La", 0.5097, 0.7878, 0.4696], ["La", 0.0987, 0.5944, 0.908], ["N", 0.2406, 0.3546, 0.7155], ["La", 0.1191, 0.4921, 0.7541], ["La", 0.4877, 0.4953, 0.9329], ["O", 0.5781, 0.909, 0.9017], ["La", 0.2826, 0.0961, 0.8353], ["La", 0.8991, 0.4935, 0.5754], ["O", 0.3048, 0.0056, 0.9047], ["La", 0.1471, 0.1862, 0.7496], ["La", 0.3071, 0.684, 0.543], ["La", 0.5772, 0.1686, 0.4887], ["La", 0.757, 0.5405, 0.4616], ["N", 0.2498, 0.7218, 0.4669], ["N", 0.7124, 0.5138, 0.9512], ["La", 0.8571, 0.6651, 0.8222], ["O", 0.3545, 0.1586, 0.7726], ["N", 0.8896, 0.3847, 0.4289], ["O", 0.4912, 0.4839, 0.709], ["La", 0.2739, 0.3648, 0.4993], ["La", 0.3267, 0.3856, 0.6518], ["O", 0.1251, 0.6183, 0.9826], ["O", 0.6568, 0.7334, 0.8004], ["La", 0.7419, 0.8, 0.9187], ["N", 0.15, 0.0014, 0.7947], ["O", 0.5657, 0.0025, 0.5999], ["O", 0.0816, 0.3253, 0.5231], ["Hf", 0.2393, 0.0478, 0.6522], ["La", 0.4073, 0.9749, 0.7476], ["O", 0.3188, 0.5482, 0.7795], ["N", 0.9938, 0.5922, 0.4547], ["La", 0.23, 0.7564, 0.817], ["N", 0.6177, 0.9626, 0.7583], ["La", 0.7345, 0.1241, 0.5926], ["O", 0.6232, 0.1259, 0.9805], ["O", 0.84, 0.6088, 0.7571], ["O", 0.8817, 0.2838, 0.5733], ["O", 0.599, 0.4206, 0.8823], ["O", 0.5209, 0.7029, 0.9534], ["O", 0.9186, 0.5599, 0.8833], ["O", 0.7723, 0.1034, 0.5114], ["O", 0.3271, 0.254, 0.8915], ["O", 0.1283, 0.6569, 0.7137], ["O", 0.5763, 0.2231, 0.5557], ["La", 0.3963, 0.8034, 0.9014], ["La", 0.8351, 0.9197, 0.5122], ["La", 0.2866, 0.4243, 0.842], ["O", 0.981, 0.7759, 0.9508], ["La", 0.568, 0.4278, 0.5637], ["O", 0.5571, 0.732, 0.6914], ["La", 0.9848, 0.3636, 0.8376], ["O", 0.8732, 0.9192, 0.7264], ["Hf", 0.2109, 0.3013, 0.9316], ["O", 0.0197, 0.7948, 0.6358], ["O", 0.1764, 0.7856, 0.8879], ["O", 0.1626, 0.2751, 0.8132], ["N", 0.016, 0.9132, 0.4683], ["O", 0.0975, 0.5328, 0.8242], ["La", 0.0898, 0.2316, 0.5827], ["O", 0.3674, 0.1694, 0.5062], ["N", 0.2873, 0.9246, 0.6123], ["La", 0.635, 0.5304, 0.6626], ["N", 0.8126, 0.1387, 0.6623], ["N", 0.7933, 0.4409, 0.6921], ["O", 0.461, 0.2853, 0.9602], ["N", 0.8923, 0.3429, 0.9751], ["Hf", 0.7621, 0.4801, 0.8966], ["La", 0.4761, 0.8778, 0.6432], ["La", 0.5448, 0.5808, 0.8315], ["O", 0.2725, 0.452, 0.9594], ["La", 0.0798, 0.8551, 0.739], ["O", 0.7951, 0.4602, 0.5196], ["N", 0.6917, 0.3064, 0.4593], ["O", 0.0695, 0.0698, 0.623], ["La", 0.3636, 0.6433, 0.7164], ["N", 0.9575, 0.3394, 0.7505], ["O", 0.8715, 0.9604, 0.5755], ["La", 0.7509, 0.1073, 0.7405], ["O", 0.2978, 0.5945, 0.6511], ["N", 0.361, 0.8756, 0.9785], ["O", 0.0553, 0.4226, 0.6226], ["O", 0.6925, 0.6382, 0.8772], ["O", 0.724, 0.5328, 0.5991], ["N", 0.0938, 0.7157, 0.5376], ["La", 0.7075, 0.7816, 0.7372], ["N", 0.7353, 0.7657, 0.4657], ["La", 0.8871, 0.2797, 0.5005], ["La", 0.1017, 0.622, 0.6496], ["La", 0.1232, 0.9451, 0.927], ["O", 0.1179, 0.0262, 0.6991], ["O", 0.0184, 0.786, 0.8013], ["O", 0.5476, 0.5737, 0.4482], ["La", 0.4813, 0.1089, 0.9153], ["O", 0.5364, 0.1188, 0.8535], ["O", 0.5617, 0.9998, 0.4505], ["O", 0.8117, 0.859, 0.8596], ["O", 0.1917, 0.2078, 0.4462], ["La", 0.6593, 0.2743, 0.83], ["N", 0.3733, 0.3775, 0.4347], ["O", 0.8023, 0.1073, 0.8087], ["La", 0.9264, 0.3112, 0.6731], ["O", 0.7851, 0.4533, 0.8174], ["N", 0.0919, 0.1861, 0.9612], ["O", 0.5114, 0.408, 0.6256], ["La", 0.6199, 0.9324, 0.8288], ["O", 0.4823, 0.3872, 0.8146], ["O", 0.8203, 0.308, 0.8832], ["N", 0.39, 0.0097, 0.6825], ["O", 0.8033, 0.9937, 0.9532], ["O", 0.6707, 0.3001, 0.7606], ["N", 0.3646, 0.8968, 0.4276], ["Hf", 0.0762, 0.7296, 0.4802], ["La", 0.0905, 0.8981, 0.5796], ["La", 0.9568, 0.9809, 0.8267], ["O", 0.1707, 0.0556, 0.5413], ["La", 0.4411, 0.341, 0.7515], ["O", 0.2824, 0.194, 0.6184], ["La", 0.2257, 0.0339, 0.4789], ["La", 0.9257, 0.9723, 0.6601]]}, "definitions": "The barrier for holes is the channel's valence edge less the insulator's, and that for electrons is the insulator's conduction edge less the channel's. By our own rule, the glass's valence edge passes over one filled level for every 20 anions, which in oxides usually puts it 0.2 to 0.7 eV under the highest, and with nitrogen can put it further. Its conduction edge passes over up to as many empty levels that are spread over fewer than ten atoms.", "notes_on_the_results": {"why_null": "Most of this design's stacks have no gap, so charge can cross their interfaces and pin the line-up. The mean barriers are left null, as are those of each stack with no gap."}, "run_times": ["r²SCAN and HSE06 on the channel's crystal in our DFT code (8 atoms): 44 s on 16 vCPUs (Intel Xeon).", "melt, quench and vibrations of the glass with PET-MAD, 6 runs (94 atoms): 1,644 to 1,760 s each on 4 vCPUs (AMD EPYC).", "r²SCAN relaxation of the glass in our DFT code, 6 runs (94 atoms): 402 to 1,306 s each on 16 vCPUs (AMD EPYC, Intel Xeon).", "levels of the glass in our DFT code, once with HSE06 and twice with dielectric-dependent PBE0, 6 runs (94 atoms): 404 to 981 s each on 16 vCPUs (AMD EPYC, Intel Xeon).", "melt and quench of the insulator on the channel with PET-MAD, 10 runs (217 atoms): 721 to 1,176 s each on 16 vCPUs (AMD EPYC, Intel Xeon).", "r²SCAN relaxation of the stack in our DFT code, 10 runs (217 atoms): 550 to 1,629 s each on 16 vCPUs (AMD EPYC, Intel Xeon)."]}